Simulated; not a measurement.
{"formula": "FrCr(SeO4)2", "space_group": "R-3", "property": "orbital make-up of the electronic states", "method": {"name": "r²SCAN+U (U = 1 eV on Cr), with Löwdin's projections of the states", "program": "our DFT code", "known_error": "In our tests on eleven compounds of Cr to Ni, VASP's U, which acts on other orbitals than our DFT code's, gave the d states 1 to 9 points more of the valence edge, in one made the lowest empty state another band's, and moved the d states' centre up by up to 0.4 eV and the anion's p down by up to 0.6 in the five where those were compared, while another choice of orbitals often changes a share by 10 to 60% of itself."}, "notes": ["Our DFT code projects the states on free atoms' orbitals, made orthogonal by Löwdin's method, and our own script averages over energy, so counts and shares are approximate.", "A shell's centre is the mean energy of the middle 80% of its filled states, over all its element's atoms, and its marks are the means around their 10% and 90% points. Its count includes its share of the bonds, so a formally empty shell has one too.", "What a shell has below the lowest energy that is counted, as in the 2s bands of N, O and F, is left out, so its count can be short.", "Energies are from the valence-band top, and states are counted down to −12 eV. A shell may have gaps between its marks, so its centre is a mean and needn't be a level. Weight in a distant band can pull a mark far out, and the centre too.", "The U lowers the filled states of the shell that it acts on and raises the empty ones, so these figures depend on its size.", "The shares of the highest filled and the lowest empty state are means over any states that are degenerate with them. Those within 0.3 eV can differ, since a flatter band nearby can outweigh that state.", "The rest of the states lies in shells that aren't named, such as most elements' outer s, or in no orbital, as between the atoms. Most metals' empty p shells aren't projected on, so their neighbours' counts and shares take in part of that weight.", "These states are calculated without spin–orbit coupling, which would split Se 4p.", "The remaining notes are on the crystal's structure and ground state.", "Nearly all the compounds of Fr from which the hull is built are copies of like elements' compounds, so a missing competing phase is likelier than usual.", "In our tests on oxides, the gap in r²SCAN with a U missed measured ones by 0.5 eV on average, and was about as often too wide as too narrow.", "r²SCAN+U can choose the wrong magnetic order, or give one to a crystal that really has none."], "caution": "The crystal's structure or ground state is in some doubt; see the notes after the results.", "values": {"filled_shells": {"Cr 3d": {"electrons_per_atom": 4.0, "centre_eV": -2.11, "lower_mark_eV": -5.7, "upper_mark_eV": -0.2}, "Se 4p": {"electrons_per_atom": 1.4, "centre_eV": -6.11, "lower_mark_eV": -7.0, "upper_mark_eV": -3.3}, "O 2p": {"electrons_per_atom": 4.9, "centre_eV": -2.99, "lower_mark_eV": -6.9, "upper_mark_eV": -1.1}}, "shares_within_0.3_eV_of_the_valence_band_top_percent": {"Cr 3d": 49, "O 2p": 47, "Se 4p": 1, "the rest": 3}, "shares_within_0.3_eV_of_the_conduction_band_bottom_percent": {"Cr 3d": 60, "O 2p": 22, "Se 4p": 3, "the rest": 16}, "shares_of_the_highest_filled_state_percent": {"O 2p": 48, "Cr 3d": 48, "the rest": 3}, "shares_of_the_lowest_empty_state_percent": {"Cr 3d": 56, "O 2p": 24, "Se 4p": 1, "the rest": 19}, "other_spins_edge_below_the_valence_band_top_eV": 0.96, "other_spins_edge_above_the_conduction_band_bottom_eV": 0.29, "top_and_bottom_have_opposite_spins": false}, "structure": {"cell": {"a": 4.986, "c": 28.045}, "sites": [["Fr", "3a", 0, 0, 0], ["Cr", "3b", 0, 0, 0.5], ["Se", "6c", 0, 0, 0.2268], ["O", "6c", 0, 0, 0.2846], ["O", "18f", 0.0034, 0.3674, 0.875]], "relaxed_in": "r²SCAN+U (U = 1 eV on Cr)", "starting_structure": "a guess, made by putting other elements into another crystal's structure, with its cell estimated from like compounds, by learned potentials and a fit to DFT's volumes"}, "ground_state": {"method": "r²SCAN+U", "program": "our DFT code", "energy_above_hull_meV_per_atom": 0, "magnetic_order": "ferromagnetic", "kind_of_order_is_decided_in_this_method": false}, "notes_on_the_results": {"notes": ["The remaining notes are on the crystal's structure and ground state.", "The magnetic order is undecided, since the lowest states are too close to rank with confidence."]}, "run_times": {"this_property": ["Our DFT code, r²SCAN+U single point with density of states (12 atoms, 6×6×6 k-mesh, 13×13×13 k-mesh for the density of states, spin-polarised): 1.9 min on 16 vCPUs (Intel Xeon)."]}}